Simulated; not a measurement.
{"formula": "In15Sn4Bi", "space_group": "P4/mmm", "property": "electric field gradients and quadrupole couplings", "method": {"name": "r²SCAN", "program": "dft", "known_error": "In our tests on 74 crystals, 83 quadrupole couplings of various elements lay typically 10% from the measured ones, and within 25% four times in five, though small ones can be far off."}, "notes": ["Spin–orbit coupling is left out, which can move the gradients at and beside In, Sn and Bi. In our tests it moved some heavy elements' by next to nothing, and Bi's in Bi₂Se₃ by over half.", "The remaining notes are on the crystal's structure and ground state.", "r²SCAN puts grey tin, the reference for Sn, about 0.1 eV per atom too far below white tin, the metal (against the real difference in Mehl et al., arXiv:2010.07168). So a metal's formation energy can be about 0.1 eV too high for each Sn atom, as our fit to measured intermetallics also finds, with a wide scatter. That changes its energy above the hull only where elemental Sn is a competing phase."], "caution": "Some of these results are doubtful; see the notes after them.", "structure": {"cell": {"a": 4.977, "c": 21.74}, "sites": [["In", "1a", 0, 0, 0], ["In", "2e", 0, 0.5, 0.5], ["In", "2g", 0, 0, 0.2022], ["In", "2g", 0, 0, 0.4006], ["In", "4i", 0, 0.5, 0.1039], ["In", "4i", 0, 0.5, 0.3021], ["Sn", "2h", 0.5, 0.5, 0.2043], ["Sn", "2h", 0.5, 0.5, 0.4012], ["Bi", "1c", 0.5, 0.5, 0]], "relaxed_in": "r²SCAN", "starting_structure": "a calculated one from the Alexandria database"}, "values": {"sites": null}, "ground_state": {"method": "r²SCAN", "program": "dft", "energy_above_hull_meV_per_atom": 65, "magnetic_order": "none"}, "notes_on_the_results": {"notes": ["The gradients are for atoms at rest. Vzz is the tensor's principal value of largest size, in 10²¹ V/m², and η its asymmetry. C_Q is the size of eQVzz/h, for ²⁰⁹Bi, which has spin 9/2 and Q = −422 mb (arXiv:2503.19488). A site's number counts its element's sites in the structure's order. None is given as a value, since a gradient at Bi didn't settle.", "The gradient at Bi didn't settle, since its Vzz of about −2.94 changes by 2.26 on a coarser mesh of k-points.", "Vzz at other sites: In1 −3.27, In2 −2.97 (with η = 0.95, so of unsure sign), In3 −2.10, In4 −2.75, In5 −2.45, In6 −3.20 (with η = 0.84, so of unsure sign), Sn1 −3.80, Sn2 −3.41.", "At another element's site that isn't called unsure, a coarser mesh of k-points may change the gradient by up to a quarter, or by 0.04 × 10²¹ V/m² where it is small."]}, "run_times": {"this_property": ["r²SCAN single point with electric field gradients, 2 runs (20 atoms, 800 eV cutoff): 28 s (196 k-points) and 2.0 min (324 k-points) on 16 vCPUs."]}}